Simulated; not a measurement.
{"property": "charge levels of a point defect", "host": "monoclinic HfO₂", "formula": "HfO2", "space_group": "P2_1/c", "defect": "Al on a site of Hf", "symbol": "Al_Hf", "method": "The defects' values and the gaps are calculated by DFT, and not measured. The main ones are the hybrid HSE06's, with PBE0's and r²SCAN's beside them where those were obtained. The program is the DFT code, a plane-wave PAW code, at 420 eV, with one mean-value k-point in each supercell. In every functional the cell is held at r²SCAN's lattice, and the host's sites and the distances between them are r²SCAN's. At each charge r²SCAN relaxed many starts in the small cell (sites, bonds made or broken, spins and random moves), and the best of those in the main cell. HSE06 then relaxed the best few at the charges that might be stable, with further starts where a carrier might settle on one atom. PBE0, whose gap is wider, relaxed HSE06's lowest states again. Charged cells have Kumagai and Oba's correction (Phys. Rev. B 89, 195205), by our own code, with the static permittivity. Band edges are the perfect crystal's in the same functional, a hybrid's from a coarse mesh plus r²SCAN's change to a fine one, and they aren't shifted to the measured gap. As a check of the size, r²SCAN's lowest structures were relaxed again in the large cell. There is no spin–orbit coupling, dispersion term or vibrational energy. Each run's spin is collinear and fixed. Open shells with no net spin were tried only on dangling bonds in a covalent crystal, or where some moments had turned over by themselves. Holes on separate anions were mostly tried only with parallel spins, so their net spin is undecided.", "known_error": "Against 60 measured levels of pairs, most of them in Si and none a deep one in an oxide, this method's HSE06 missed by 0.09 eV on average and by at most 0.42, so close levels or spins may be in the wrong order, and 14 of the 60 came out metastable or at or beyond a band's edge. Against 18 measured binding energies HSE06 missed by 0.21 eV on average and by at most 0.74, nearly always binding too strongly. Other functionals' values weren't checked against measurements. Levels in wide-gap oxides and nitrides are probably less sure, since they move with the share of exact exchange. The large cell moved about 95% of r²SCAN's levels and bindings by 0.09 eV or less, though it tends to move a layered host's further. Searching 61 defects again, with three times the random moves, found a lower state in HSE06 for 5 of them, by 0.2 to 0.5 eV, and at 7 of 183 stable charges.", "definitions": "Each charge has the lowest sites, shape and spin that were found for it, so a level may join states on unlike sites. Levels are thermodynamic. Stable charges, structures and unlabelled values are HSE06's. A level at or just beyond an edge is of a localised state, and may lie inside the real gap, above all where HSE06's is too narrow. Another functional's values are for the same charges, from its own valence band, and may lie outside its own gap. They're left out where no such state was obtained in it, or its lowest isn't counted. A state isn't counted if a carrier has over 30% of its weight spread on the far half of the atoms, so shallow, hydrogen-like levels are missing, and such a donor or acceptor shows as charged across the gap. Nor is one in which the host breaks down at an extreme charge, by joining its anions with more holes than the parts bring or by further atoms leaving their sites, though most that have a milder charge's shape do count, as do most pairs with v_O at +2. Such states weren't searched in full. A state's energy is its cell's less the perfect cell's, with its electrons exchanged at the valence band's top and no reservoir for its atoms. Its nearest atoms are in Å from its middle. An atom's moment is the spin in its share of the cell, which can be a neighbour's dangling bond's. A small v is a vacancy.", "notes_with_values_in_HSE06_unless_they_name_another_method": ["Some of these results are doubtful; see the notes after them."], "band_gap_eV": {"HSE06": 5.69, "PBE0": 6.45, "r2SCAN": 4.59}, "stable_charges_in_HSE06": [1, 0, -1], "charge_transition_levels": [{"transition": "(+1/0)", "above_valence_band_eV": {"HSE06": 0.48, "PBE0": 0.86}, "below_conduction_band_in_HSE06_eV": 5.21}, {"transition": "(0/-1)", "above_valence_band_eV": {"HSE06": 0.84, "PBE0": 1.22, "r2SCAN": 0.19, "r2SCAN_in_the_large_cell": 0.19}, "below_conduction_band_in_HSE06_eV": 4.85}], "states": [{"method": "HSE06", "charge": 1, "stable_for_fermi_levels_eV": [0.0, 0.48], "net_spin_μB": 2, "structure": "One Al lies 0.39 Å from a 7-fold site of Hf, with 6 O at 1.84 to 2.09 Å. Its largest moments, in μB, are 0.89 on O and 0.75 on O.", "energy_eV": {"HSE06": 15188.861}, "of_which_Kumagai_Oba_correction_eV": -0.135, "nearest_atoms": ["Al 0.00 0.00 0.00", "O -1.64 -0.85 0.01", "O -0.71 0.85 -1.56", "O 1.05 -1.31 -0.91", "O 0.73 -0.93 1.60", "O 1.48 1.26 -0.51", "O -0.98 1.54 1.02", "O 1.36 1.45 2.15"], "next_state_found": {"method": "HSE06", "higher_by_eV": {"HSE06": 0.34}, "net_spin_μB": 2, "structure": "One Al lies 0.55 Å from a 7-fold site of Hf, with 5 O at 1.79 to 2.01 Å. Its largest moments, in μB, are 0.84 on O, 0.58 on O, 0.37 on O and 0.11 on O."}}, {"method": "HSE06", "charge": 0, "stable_for_fermi_levels_eV": [0.48, 0.84], "net_spin_μB": 1, "structure": "One Al lies 0.37 Å from a 7-fold site of Hf, with 6 O at 1.84 to 2.10 Å. Its largest moments, in μB, are 0.87 on O.", "energy_eV": {"HSE06": 15189.338}, "of_which_Kumagai_Oba_correction_eV": 0, "nearest_atoms": ["Al 0.00 0.00 0.00", "O -1.64 -0.85 -0.02", "O 1.06 -1.30 -0.94", "O -0.71 0.85 -1.58", "O 0.68 -1.06 1.58", "O 1.49 1.25 -0.58", "O -1.06 1.54 0.96", "O 1.28 1.47 2.11"], "next_state_found": {"method": "HSE06", "higher_by_eV": {"HSE06": 0.14}, "net_spin_μB": 1, "structure": "One Al lies on a 7-fold site of Hf, with 6 O at 1.85 to 2.09 Å. Its largest moments, in μB, are 0.74 on O."}}, {"method": "HSE06", "charge": -1, "stable_for_fermi_levels_eV": [0.84, 5.69], "net_spin_μB": 0, "structure": "One Al lies on a 7-fold site of Hf, with 6 O at 1.85 to 2.12 Å.", "energy_eV": {"HSE06": 15190.178}, "of_which_Kumagai_Oba_correction_eV": 0.311, "nearest_atoms": ["Al 0.00 0.00 0.00", "O -1.54 -1.02 -0.12", "O -0.62 0.70 -1.68", "O -0.92 1.46 0.89", "O 1.60 1.11 -0.69", "O 0.77 -1.22 1.52", "O 1.16 -1.46 -1.02", "O 1.44 1.29 2.01"]}], "search": {"charges_tried": [-3, -2, -1, 0, 1, 2], "r2SCAN_relaxations_in_the_small_cell": 348, "r2SCAN_relaxations_in_the_main_cell": 18, "HSE06_relaxations": 19}, "host_crystal": {"lattice": "relaxed in r²SCAN", "primitive_cell_Å": ["5.1140 0.0000 -0.0063", "0.0000 5.1815 0.0000", "-0.8642 0.0000 5.2243"], "atoms_Å": ["Hf 0.8923 0.2168 1.5230", "Hf 3.3574 4.9648 3.6950", "Hf 3.7896 2.8075 1.0828", "Hf 0.4602 2.3740 4.1351", "O -0.1845 3.8465 2.7241", "O 4.4343 1.3350 2.4938", "O 4.0022 1.2557 5.1060", "O 0.2476 3.9258 0.1120", "O 1.6318 0.8613 3.4243", "O 2.6180 4.3202 1.7937", "O 2.1859 3.4521 4.4058", "O 2.0639 1.7294 0.8121"], "static_permittivity_in_r2SCAN_xx_yy_zz": [19.8, 18.3, 15.0], "supercells": {"small": {"atoms": 96, "nearest_image_Å": 10.6}, "main": {"atoms": 144, "nearest_image_Å": 12.4, "matrix": [[-1, 2, -1], [1, 2, 1], [2, -1, -1]], "k_point": [0.23, -0.23, -0.208]}, "large": {"atoms": 288, "nearest_image_Å": 15.9}}}, "notes_on_the_results": {"notes_with_values_in_HSE06_unless_they_name_another_method": ["Al_Hf(+1) has a state in which atoms of the host have joined or left their sites to take the further holes, which isn't counted. It would lie under the less positive charges for a Fermi level below 1.15 eV. The state that is given lies 0.98 eV above it.", "Al_Hf(+2) has a state in which atoms of the host have joined or left their sites to take the further holes, which isn't counted. It would lie under the less positive charges for a Fermi level below 0.94 eV.", "In HSE06 the host traps a hole by itself, 0.10 eV from the band's edge, so a further one that a defect holds no more than 0.05 eV deeper isn't counted."]}, "run_times": ["search of many r²SCAN relaxations, four at a time, in the small cell, 6 runs (96 atoms): 715 to 4,201 s each on 16 vCPUs (AMD EPYC).", "r²SCAN relaxation, in the main cell, 19 runs: 79 to 544 s each on 8 vCPUs (AMD EPYC).", "HSE06 band edges, in the primitive cell (12 atoms): 17 s on 32 vCPUs (AMD EPYC).", "r²SCAN band edges, in the primitive cell, 2 runs (12 atoms): 8 to 42 s each on 32 vCPUs (AMD EPYC).", "HSE06 relaxation, in the main cell, 20 runs: 7 to 49 s each on one H100.", "r²SCAN relaxation, in the large cell: 94 s on 32 vCPUs (AMD EPYC).", "r²SCAN relaxation, in the large cell, 3 runs: 7 to 14 s each on one H100.", "PBE0 relaxation, in the main cell, 5 runs: 6 to 13 s each on one H100.", "PBE0 band edges, in the primitive cell (12 atoms): 15 s on 32 vCPUs (AMD EPYC)."]}